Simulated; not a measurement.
{"formula": "Zr3Pt2Ga4", "space_group": "C2/m", "property": "optical response and colour of a metal", "method": {"name": "r²SCAN", "program": "dft", "known_error": "In our tests on 21 metals, its reflectance near 633 nm missed the measured one by 4 percentage points in the median, but by 19 to 28 in copper, TiN and AuAl₂, and in an earlier test by 38 in VN."}, "notes": ["The spectrum is that of independent particles, without local fields or spin–orbit coupling. The free electrons' damping isn't calculated, but taken as 0.1 eV. The transitions between bands are smeared by 0.1 eV, and their lifetimes, which would smooth peaks and dips, are left out.", "A reflectance is a flat surface's at normal incidence, and the colour is that of its mirror reflection in daylight. They and ε are means over polarisations. The film is free-standing and has that mean ε, and the sunlight is AM1.5G. The sphere is far smaller than the wavelength, and a value for a range is a mean over photon energy.", "The lowest plasmon is taken as the first energy at which ε₁ rises through zero with an ε₂ under 2, or under 5 if that zero is sharp. The strongest peak of energy loss can lie far higher. Over 8 eV ε₁ often grazes zero, so the plasmon can be many eV wide, and another zero could have counted. Its energy hasn't been tested against measurement."], "structure": {"cell": {"a": 9.718, "b": 4.427, "c": 8.351, "beta": 119.6}, "sites": [["Zr", "2a", 0, 0, 0], ["Zr", "4i", 0.3381, 0, 0.3256], ["Pt", "4i", 0.3878, 0, 0.724], ["Ga", "4i", 0.0897, 0, 0.4214], ["Ga", "4i", 0.3057, 0, 0.9719]], "relaxed_in": "r²SCAN", "starting_structure": "a calculated one from the Alexandria database"}, "values": {"unscreened_plasma_energy_of_free_electrons_eV": 2.62, "least_unscreened_plasma_energy_over_polarisations_eV": 1.98, "polarisation_of_plasmon_and_onset": "in the direction in which the crystal conducts best", "lowest_plasmon_eV": 16.22, "interband_onset_eV": null, "reflectance_percent": {"450 nm": 51, "550 nm": 51, "633 nm": 53, "650 nm": 54}, "permittivity_at_633_nm": {"ε1": 2.7, "ε2": 20}, "interband_ε2": {"0.5 eV": 37, "0.75 eV": 37, "1 eV": 36, "1.25 eV": 31, "1.5 eV": 30, "2 eV": 19, "3 eV": 16, "5 eV": 12}, "colour_CIELAB": {"L*": 77, "a*": 1, "b*": 0, "C*": 1}, "sunlight_absorbed_by_an_opaque_piece_percent": 45, "daylight_through_a_10_nm_film_percent": 23, "width_of_hyperbolic_range_eV": 0.0, "absorption_of_a_small_sphere_in_water_um2_per_um3": {"400 to 700 nm": 12, "700 to 1350 nm": 3.9}, "mean_interband_ε2_from_800_to_2500_nm": 34}, "ground_state": {"method": "r²SCAN", "program": "dft", "energy_above_hull_meV_per_atom": 67, "magnetic_order": "none"}, "notes_on_the_results": {"notes": ["The free electrons' plasma energy is 2.62 eV (3.4 at 47° from a, 2.2 at 17° from c and 2.0 along b). The plasmon is given for light polarised in the direction in which the crystal conducts best. That polarisation's ε₁ first rises through zero at 0.64 eV, but with an ε₂ of 46 that is too damped to count as a plasmon. The lowest zero that is sharp, or has little loss, is the plasmon at 16.22 eV.", "For light polarised in the direction in which the crystal conducts best, the ε₂ of the transitions between bands is already over 1 at 0.3 eV, the lowest energy that is looked at, so no onset is given. A clear window, in which it stays under 1 just above the plasmon, is looked for only where the plasmon lies under 5 eV.", "At 633 nm, by axis, ε is −7.5 + 24i at 49° from a, 4.6 + 20i along b and 11 + 17i at 19° from c. Depending on the polarisation, the reflectance runs from 46 to 63%, a contrast of 17 points.", "The absorption of a small sphere of it in water has no strong, clear peak between 0.5 and 5 eV, but rises to 45 μm² per μm³ by 5 eV. The sphere's plasmon needs ε₁ near −3.5 and a small ε₂.", "From 1.37 eV to 4.30 eV, ε₁ is negative for one polarisation and positive for another, and that is the widest of several such stretches. But to count as hyperbolic it has to be larger in size than ε₂ in both, and no such range is 0.05 eV wide. Within that stretch it comes nearest at 2.88 eV, where ε is −5.9 + 15i at 46° from a and 6.1 + 16i along b."]}, "run_times": {"this_property": ["r²SCAN single point with independent-particle optics (9 atoms, 400 k-points, 200-point k-mesh for the optics, 135 bands, k·p interpolation between the k-points): 2.5 min on 4 vCPUs (Intel Xeon)."]}}